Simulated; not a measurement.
{"formula": "SnTe", "space_group": "Pnma", "property": "Seebeck coefficient against doping and temperature", "of": {"carriers": "electrons"}, "method": {"name": "Boltzmann equation at a constant relaxation time, on r²SCAN's bands with spin–orbit coupling and without rVV10", "program": "The DFT code and BoltzTraP2 26.3.1", "known_error": "In our tests on 18 doped crystals with gaps under 1 eV in r²SCAN, it missed 76 measured coefficients by 24 μV/K in the median, and nine in ten by under 100. Our checks add no k-points between the lines that a note describes, so a value can occasionally be off by several times what they show, above all where many bands cross near an edge, as in a supercell."}, "notes": ["The undoped values hang on the gap, and the coefficient above all on the assumption that electrons and holes have the same relaxation time.", "Each mass is that of one parabolic band with as many electrons and the same conductivity or Seebeck coefficient. Those are of the electrons alone, and count the undoped crystal's own among them.", "While one sign of carrier conducts, the coefficient depends on how the relaxation time changes with energy, and not on its length. The second set of values has scattering in proportion to the density of states, which in doped crystals missed measurements by more, nearly always falling short, and sometimes had the wrong sign.", "Doping only moves the Fermi level in the static crystal's bands, which is crude at 10²¹ per cm³. Phonon drag and polarons are left out, and whether the crystal can be so doped or so heated isn't calculated."], "caution": "Some of these results are doubtful; see the notes after them.", "values": {"net_doping_per_cm3": [1e+18, 1e+19, 1e+20, 1e+21], "seebeck_coefficient_microvolt_per_K": {"300 K": [-413, null, -69, -31], "600 K": [-123, -255, -126, -56], "900 K": [-92, -156, -171, -78]}, "seebeck_coefficient_with_scattering_by_density_of_states_microvolt_per_K": {"300 K": [-378, null, null, -1], "600 K": [null, -218, null, 11], "900 K": [-76, -124, -117, 9]}, "seebeck_coefficient_by_axis_microvolt_per_K": {"a": {"300 K": [null, null, -69, -27], "600 K": [-344, -295, -125, -48], "900 K": [-294, -284, -171, -66]}, "b": {"300 K": [-321, -234, -68, -51], "600 K": [245, -43, -127, -90], "900 K": [224, 168, -158, -126]}, "c": {"300 K": [-266, -241, -83, -51], "600 K": [258, -16, -152, -88], "900 K": [194, 137, -192, -124]}}, "conductivity_over_relaxation_time_1e18_per_ohm_m_s": {"300 K": [null, null, 14, 100], "600 K": [0.87, 1.7, 14, 97], "900 K": [2.9, 3.3, 13, 92]}, "conductivity_over_relaxation_time_by_axis_1e18_per_ohm_m_s": {"a": {"300 K": [null, null, 38, 240], "600 K": [1.6, 4.3, 37, 230], "900 K": [5.2, 7.1, 35, 220]}, "b": {"300 K": [0.033, 0.29, 2.7, 29], "600 K": [0.52, 0.44, 2.6, 28], "900 K": [2.0, 1.6, 2.7, 28]}, "c": {"300 K": [0.021, 0.17, 1.9, 33], "600 K": [0.44, 0.33, 2.0, 32], "900 K": [1.5, 1.3, 2.3, 31]}}, "undoped_seebeck_coefficient_microvolt_per_K": {"300 K": null, "600 K": -82, "900 K": -83}, "undoped_seebeck_coefficient_with_scattering_by_density_of_states_microvolt_per_K": {"300 K": null, "600 K": null, "900 K": -69}, "undoped_seebeck_coefficient_by_axis_microvolt_per_K": {"a": {"300 K": null, "600 K": -343, "900 K": -294}, "b": {"300 K": 374, "600 K": 268, "900 K": 229}, "c": {"300 K": 433, "600 K": 274, "900 K": 199}}, "undoped_conductivity_over_relaxation_time_1e18_per_ohm_m_s": {"300 K": null, "600 K": 0.83, "900 K": 2.9}, "undoped_conductivity_over_relaxation_time_by_axis_1e18_per_ohm_m_s": {"a": {"300 K": null, "600 K": 1.4, "900 K": 5.1}, "b": {"300 K": 0.026, "600 K": 0.57, "900 K": 2.0}, "c": {"300 K": 0.024, "600 K": 0.49, "900 K": 1.6}}, "undoped_carriers_of_each_sign_per_cm3": {"300 K": 1.5e+17, "600 K": 3.4e+18, "900 K": 1.3e+19}, "fermi_level_above_the_conduction_band_bottom_eV": {"300 K": [-0.07, 0.0, 0.12, 0.49], "600 K": [-0.11, -0.06, 0.11, 0.47], "900 K": [-0.12, -0.09, 0.08, 0.45]}, "conductivity_mass_in_electron_masses": {"300 K": [null, null, 0.2, 0.28], "600 K": [0.19, 0.19, 0.2, 0.29], "900 K": [0.21, 0.21, 0.22, 0.31]}, "seebeck_mass_in_electron_masses": {"300 K": [null, null, 0.51, 1.1], "600 K": [0.55, 0.55, 0.52, 0.95], "900 K": [0.56, 0.56, 0.56, 0.91]}, "highest_power_factor_over_relaxation_time_1e10_W_per_m_K2_s": {"300 K": null, "600 K": 32, "900 K": 58}, "doping_at_that_power_factor_per_cm3": {"300 K": null, "600 K": 8e+20, "900 K": 8e+20}, "seebeck_coefficient_at_that_power_factor_microvolt_per_K": {"300 K": null, "600 K": -61, "900 K": -85}, "with_a_coefficient_of_at_least_100_microvolt_per_K": {"highest_power_factor_over_relaxation_time_1e10_W_per_m_K2_s": {"300 K": null, "600 K": 22, "900 K": 53}, "doping_at_that_power_factor_per_cm3": {"300 K": null, "600 K": 7e+19, "900 K": 5e+20}, "seebeck_coefficient_at_that_power_factor_microvolt_per_K": {"300 K": null, "600 K": -147, "900 K": -101}}, "gap_of_these_bands_eV": 0.22}, "structure": {"cell": {"a": 12.256, "b": 4.429, "c": 4.748}, "sites": [["Sn", "4c", 0.12, 0.25, 0.0922], ["Te", "4c", 0.358, 0.25, 0.0112]], "relaxed_in": "r²SCAN+rVV10", "starting_structure": "a calculated one from the Open Quantum Materials Database"}, "ground_state": {"method": "r²SCAN+rVV10", "program": "dft", "energy_above_hull_meV_per_atom": 13, "magnetic_order": "none"}, "notes_on_the_results": {"notes": ["The undoped crystal's own electrons and holes change the coefficient by 10 μV/K or more up to 10¹⁸ per cm³ at 300 K, up to 10¹⁹ at 600 K and up to 10¹⁹ at 900 K, and the second set's often at heavier doping and lower temperature too. Those values hang on the gap, and on giving electrons and holes the same relaxation time. r²SCAN usually makes a gap too narrow. HSE06 gives these bands a gap of 0.37 eV.", "The bands have a gap of 0.22 eV, against a gap of 0.30 eV without spin–orbit coupling.", "The sums count the calculated bands' states within 1.2 eV of the band edges, with BoltzTraP2's limit on the Fermi function's argument (fd._FD_XMAX) set to 60. For the second set, our script finds the mean squared velocity at each energy in bins of 0.005 meV, on up to eight randomly shifted k-meshes.", "BoltzTraP2 interpolated the bands from 2,461 k-points that symmetry leaves distinct, and misses further points near the edges by about 3 meV. The crystal's lattice planes lie up to 12.3 Å apart, so each k-point near a band edge was put on a line of 12 across the zone, at right angles to those planes. As a check, the sums were repeated with lines of half as many, and with a Fourier series that is smoother from one line to the next, and on a coarser mesh of the interpolated bands, each time with other random shifts. That changes the given tables of Seebeck coefficients and conductivities by 5% or less, with a coefficient's size taken as at least 86 μV/K and at most 500. Any that it changes by over 5%, or doesn't give, is null, as is an axis's coefficient wherever its conductivity is. So is any mass or power factor that rests on one, or itself changes by over 10%, or whose best doping isn't settled.", "The values without an axis are for grains of all orientations side by side. It can conduct under 5% as well along c as it does at best, so the coefficient there is of little use, and a few carriers of the other sign can set it.", "The highest power factor is sought among the dopings of 10¹⁷ to 10²¹ per cm³ that give the coefficient the carriers' own sign, and leave the Fermi level within 0.5 eV of the gap. At 600 and 900 K its coefficient is under 100 μV/K in size, so the carriers' own conduction of heat would leave a poor thermoelectric.", "The remaining notes are on the crystal's structure and ground state.", "The crystal lies 13 meV per atom above another structure of this formula, a measured one (COD 4031692) in space group Fm-3m.", "In r²SCAN+rVV10, a gap as narrow as this crystal's is often half the real one, or less."]}, "run_times": {"this_property": ["r²SCAN single point, 2 runs (8 atoms): 8 s (40 k-points) and 15 s (168 k-points) on 4 vCPUs (AMD EPYC).", "r²SCAN single point with band energies (8 atoms, 100 k-points, bands at 121 k-points): 8 s on 16 vCPUs (AMD EPYC).", "r²SCAN single point with band energies, 3 runs (8 atoms, 100 k-points): from 12 s (bands at 26 k-points) to 14 s (bands at 10 k-points) on 4 vCPUs, summing to 38 s.", "r²SCAN+SOC single point with band energies, 12 runs (8 atoms, 72 k-points): from 16 s (bands at 40 k-points) to 2.5 min (bands at 227 k-points) on 16 vCPUs, summing to 15 min.", "BoltzTraP2, band interpolation and Boltzmann transport, 4 runs (8 atoms, 10 bands): from 79 s to 2.3 min (both of those: 2,461 irreducible k-points) on 4 vCPUs (AMD EPYC), summing to 7.7 min.", "Together these used 4.5 vCPU-hours."]}}